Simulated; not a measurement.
{"formula": "Y2Ir2In", "space_group": "Immm", "property": "orbital make-up of the electronic states", "method": {"name": "r²SCAN, with Löwdin's projections of the states", "program": "our DFT code", "known_error": "In our tests on 61 crystals, our DFT code and VASP agreed within 0.05 eV on a centre and 1 point on a share nine times in ten, but another choice of orbitals often changes a share by 10 to 60% of itself, and typically moves a centre by 0.1 eV, or by 0.3 for an early metal's d and 0.7 for a metal's p."}, "notes": ["Our DFT code projects the states on free atoms' orbitals, made orthogonal by Löwdin's method, and our own script averages over energy, so counts and shares are approximate.", "A shell's centre is the mean energy of the middle 80% of its filled states, over all its element's atoms, and its marks are the means around their 10% and 90% points. Its count includes its share of the bonds, so a formally empty shell has one too.", "Energies are from the Fermi level, and states are counted down to −12 eV, or −17 for Y 4d, In 5s and In 5p. A shell may have gaps between its marks, so its centre is a mean and needn't be a level. Weight in a distant band can pull a mark far out, and the centre too.", "Densities of states are of both spins, and are converged to about 5%, except beside narrow peaks and in dips. Those at the Fermi level are averaged over about 0.1 eV, so beside a steep edge they take in its tail.", "The rest of the states lies in shells that aren't named, such as most elements' outer s, or in no orbital, as between the atoms. Most metals' empty p shells aren't projected on, so their neighbours' counts and shares take in part of that weight.", "The d shell of Y is wide enough to take in part of the neighbours' states, so its weight in the filled states and at the Fermi level can be too high.", "These states are calculated without spin–orbit coupling, which would split In 5p and Ir 5d."], "values": {"filled_shells": {"Y 4d": {"electrons_per_atom": 2.0, "centre_eV": -2.66, "lower_mark_eV": -5.3, "upper_mark_eV": -0.4}, "Ir 5d": {"electrons_per_atom": 8.1, "centre_eV": -2.71, "lower_mark_eV": -4.1, "upper_mark_eV": -1.1}, "In 5s": {"electrons_per_atom": 1.2, "centre_eV": -6.47, "lower_mark_eV": -7.8, "upper_mark_eV": -2.3}, "In 5p": {"electrons_per_atom": 2.3, "centre_eV": -3.03, "lower_mark_eV": -5.3, "upper_mark_eV": -0.5}}, "states_at_the_fermi_level_per_eV_per_atom": 0.67, "mean_states_per_eV_per_atom_in_ranges_from_the_fermi_level": {"−1.5 to 0 eV": 0.6, "−0.3 to 0 eV": 0.69, "0 to 0.3 eV": 0.62, "0 to 1.5 eV": 0.69}, "shares_at_the_fermi_level_percent": {"Y 4d": 36, "Ir 5d": 35, "In 5p": 18, "In 5s": 2, "the rest": 11}, "states_at_the_fermi_level_per_eV_per_atom_of_its_element": {"Y 4d": 0.6, "Ir 5d": 0.58, "In 5s": 0.059, "In 5p": 0.59}}, "structure": {"cell": {"a": 4.376, "b": 5.892, "c": 8.336}, "sites": [["Y", "4i", 0, 0, 0.2948], ["Ir", "4g", 0, 0.2829, 0], ["In", "2b", 0, 0.5, 0.5]], "relaxed_in": "r²SCAN", "starting_structure": "a calculated one from the Open Quantum Materials Database"}, "ground_state": {"method": "r²SCAN", "program": "our DFT code", "energy_above_hull_meV_per_atom": 0, "magnetic_order": "none"}, "notes_on_the_results": {"notes": ["Within 1.5 eV of the Fermi level the density of states, per eV and atom and averaged over about 0.1 eV, is highest (0.99) at +0.80 eV. Within 1.5 eV of the Fermi level it is lowest (0.36) at −0.55 eV."]}, "run_times": {"this_property": ["Our DFT code, r²SCAN single point with density of states (5 atoms, 10×10×10 k-mesh, 19×19×19 k-mesh for the density of states): 24 s on 16 vCPUs (AMD EPYC)."]}}